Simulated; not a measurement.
{"formula": "CaYAgSe3", "space_group": "P2_1/m", "property": "phonon spectrum", "method": {"name": "harmonic phonons by finite displacements in r²SCAN+rVV10", "program": "The DFT code for the forces and phonopy 4.13 for the interpolation, with our own scripts for the force constants and sums", "known_error": "In our tests of r²SCAN on insulators without moments, the highest optical frequency at Γ, without any longitudinal shift, was typically 1.3% from the measured one (91 crystals) and the entropy at 298 K 1.2% (62), with nine in ten within about 6 and 4%, but one soft polar mode was 30% too low."}, "notes": ["The force constants are from frozen waves at 8 distinct wavevectors, on a superlattice that is at least 8 Å across.", "The LO–TO splitting is from Born charges and ε∞ found by perturbation theory with r²SCAN.", "The optical frequencies at Γ are without the shift of the longitudinal modes.", "On a superlattice under 10 Å across the displacements may be off by 5% or more, since it has few of the long waves on which they rest.", "The sums over the modes are given whether or not the crystal survives to each temperature, and leave out anharmonicity and thermal expansion.", "An instability between the calculated wavevectors could be missed, as could a weak one to a uniform strain.", "The Debye temperature is that of a Debye spectrum with the same mean frequency, and can lie far from the usual one, which rests on the sound waves.", "The dispersion's lines are in the reciprocal axes of the conventional cell, and run from Γ up to the wave that doubles the primitive cell. A point with * is interpolated, which is least sure for the lowest branches, and can make a real mode imaginary. At ζ = 0 the longitudinal modes have their shift for that direction. On a superlattice under 10 Å across, a low mode with * can be off by half or more, as one was in our test of HfVGe.", "Wavevectors q are in the reciprocal axes of the conventional cell.", "The remaining notes are on the crystal's structure and ground state.", "r²SCAN+rVV10 puts Cu's and Ag's filled d levels too high, so such a compound's gap is typically 0.6 to 1.1 eV too narrow, and can close."], "structure": {"cell": {"a": 8.115, "b": 4.059, "c": 9.175, "beta": 103.33}, "sites": [["Ag", "2e", 0.0929, 0.25, 0.0829], ["Ca", "2e", 0.1997, 0.25, 0.7479], ["Y", "2e", 0.6772, 0.25, 0.6696], ["Se", "2e", 0.0844, 0.25, 0.3666], ["Se", "2e", 0.5744, 0.25, 0.3464], ["Se", "2e", 0.7276, 0.25, 0.9904]], "relaxed_in": "r²SCAN+rVV10", "starting_structure": "a calculated one from the Alexandria database"}, "values": {"has_imaginary_modes": false, "highest_frequency_cm-1": 239, "optical_frequencies_at_gamma_cm-1": [51, 53, 56, 60, 70, 80, 89, 95, 110, 112, 118, 125, 127, 128, 130, 132, 136, 141, 148, 155, 155, 158, 158, 164, 167, 170, 170, 171, 183, 184, 192, 213, 214], "highest_longitudinal_frequency_at_gamma_cm-1": 239, "frequencies_at_zone_boundary_cm-1": {"q = (1/2, 0, 1/2)": [18, 38, 46, 49, 64, 75, 75, 76, 87, 87, 101, 105, 108, 112, 117, 122, 125, 133, 135, 142, 142, 145, 149, 150, 153, 160, 163, 166, 166, 172, 180, 180, 199, 214, 225, 234], "q = (0, 0, 1/2)": [33, 37, 37, 37, 54, 55, 63, 72, 76, 89, 90, 108, 116, 118, 119, 129, 129, 131, 135, 142, 143, 150, 152, 154, 158, 159, 167, 168, 168, 174, 176, 189, 206, 210, 216, 216], "q = (1/2, 0, 0)": [37, 40, 42, 46, 57, 67, 78, 79, 82, 89, 94, 100, 109, 113, 119, 121, 124, 129, 138, 141, 145, 147, 150, 157, 159, 159, 164, 165, 169, 171, 173, 180, 202, 207, 220, 234], "q = (0, 1/2, 0)": [44, 44, 59, 59, 82, 82, 93, 93, 94, 94, 100, 100, 116, 116, 130, 130, 133, 133, 141, 141, 154, 154, 161, 161, 169, 169, 171, 171, 176, 176, 178, 178, 188, 188, 216, 216], "q = (0, 1/2, 1/2)": [45, 45, 58, 58, 85, 85, 90, 90, 96, 96, 105, 105, 115, 115, 127, 127, 133, 133, 139, 139, 150, 150, 161, 161, 167, 167, 170, 170, 179, 179, 184, 184, 185, 185, 219, 219], "q = (1/2, 1/2, 0)": [46, 46, 59, 59, 81, 81, 89, 89, 93, 93, 107, 107, 123, 123, 131, 131, 138, 138, 142, 142, 152, 152, 163, 163, 166, 166, 171, 171, 179, 179, 179, 179, 190, 190, 199, 199], "q = (1/2, 1/2, 1/2)": [46, 46, 58, 58, 82, 82, 92, 92, 97, 97, 106, 106, 123, 123, 125, 125, 139, 139, 142, 142, 152, 152, 163, 163, 167, 167, 171, 171, 174, 174, 181, 181, 193, 193, 200, 200]}, "dispersion_cm-1": {"(ζ, 0, 0)": {"ζ = 0": [0, 0, 0, 51, 53, 56, 60, 70, 80, 89, 95, 110, 112, 118, 125, 127, 130, 132, 135, 136, 141, 148, 155, 157, 158, 161, 165, 170, 171, 171, 180, 183, 192, 212, 213, 231], "ζ = 1/4*": [23, 27, 31, 50, 56, 60, 70, 74, 80, 89, 94, 109, 112, 113, 117, 123, 124, 134, 141, 141, 142, 145, 155, 156, 157, 163, 164, 167, 169, 171, 176, 183, 194, 209, 219, 232], "ζ = 1/2": [37, 40, 42, 46, 57, 67, 78, 79, 82, 89, 94, 100, 109, 113, 119, 121, 124, 129, 138, 141, 145, 147, 150, 157, 159, 159, 164, 165, 169, 171, 173, 180, 202, 207, 220, 234]}, "(0, ζ, 0)": {"ζ = 0": [0, 0, 0, 51, 53, 56, 60, 70, 80, 89, 95, 109, 112, 120, 125, 127, 128, 131, 133, 136, 141, 148, 155, 155, 158, 158, 167, 170, 171, 171, 183, 184, 192, 213, 214, 239], "ζ = 1/4*": [39, 45, 48, 56, 67, 68, 74, 93, 94, 99, 100, 112, 117, 121, 122, 129, 134, 136, 136, 139, 151, 153, 154, 157, 159, 160, 167, 168, 175, 177, 178, 185, 191, 191, 197, 236], "ζ = 1/2": [44, 44, 59, 59, 82, 82, 93, 93, 94, 94, 100, 100, 116, 116, 130, 130, 133, 133, 141, 141, 154, 154, 161, 161, 169, 169, 171, 171, 176, 176, 178, 178, 188, 188, 216, 216]}, "(0, 0, ζ)": {"ζ = 0": [0, 0, 0, 51, 53, 56, 60, 70, 80, 89, 95, 111, 112, 118, 125, 127, 130, 132, 136, 141, 147, 148, 155, 157, 158, 160, 165, 169, 170, 171, 183, 184, 192, 213, 213, 226], "ζ = 1/4*": [19, 20, 33, 46, 50, 57, 60, 71, 80, 89, 93, 110, 113, 118, 123, 127, 129, 132, 136, 140, 148, 150, 151, 155, 157, 160, 166, 166, 170, 174, 179, 187, 199, 212, 214, 223], "ζ = 1/2": [33, 37, 37, 37, 54, 55, 63, 72, 76, 89, 90, 108, 116, 118, 119, 129, 129, 131, 135, 142, 143, 150, 152, 154, 158, 159, 167, 168, 168, 174, 176, 189, 206, 210, 216, 216]}}, "density_of_states": {"bin_width_cm-1": 20, "percent_of_modes": [0, 2, 10, 6, 10, 10, 13, 16, 17, 9, 5, 2]}, "mean_frequency_cm-1": 131, "mean_frequency_by_element_cm-1": {"Ag": 96, "Ca": 142, "Y": 144, "Se": 135}, "debye_temperature_of_the_mean_frequency_K": 252, "widest_gap_cm-1": 0, "zero_point_energy_meV_per_atom": 24.4, "vibrational_free_energy_meV_per_atom": {"50 K": 24, "100 K": 18, "200 K": -6, "298 K": -41, "600 K": -193, "1000 K": -454}, "vibrational_entropy_J_per_K_mol_atoms": {"50 K": 5.2, "100 K": 15.1, "200 K": 29.7, "298 K": 39.1, "600 K": 56.2, "1000 K": 68.9}, "isochoric_heat_capacity_J_per_K_mol_atoms": {"50 K": 9.7, "100 K": 18.4, "200 K": 23.0, "298 K": 24.0, "600 K": 24.7, "1000 K": 24.9}, "isochoric_specific_heat_at_298_K_J_per_g_K": 0.304, "mean_on_site_force_constant_N_per_m": {"Ag": 75, "Ca": 52, "Y": 122, "Se": 93}, "rms_displacement_along_one_axis_at_298_K_Å": {"Ag": 0.133, "Ca": 0.12, "Y": 0.092, "Se": 0.1}, "rms_displacement_along_one_axis_at_0_K_Å": {"Ag": 0.047, "Ca": 0.058, "Y": 0.04, "Se": 0.043}, "rms_displacement_by_axis_at_298_K_Å": {"Ag": {"a": 0.154, "b": 0.122, "c": 0.121}, "Ca": {"a": 0.11, "b": 0.101, "c": 0.138}, "Y": {"a": 0.093, "b": 0.082, "c": 0.099}, "Se": {"a": 0.102, "b": 0.095, "c": 0.1}}}, "ground_state": {"method": "r²SCAN+rVV10", "program": "dft", "energy_above_hull_meV_per_atom": 36, "magnetic_order": "none"}, "notes_on_the_results": {"notes": ["The zone's boundary is listed only where a wave doubles the cell. The softest mode there has 48% of its kinetic energy on Se, 30% on Ag and 17% on Y.", "The spectrum has no gap wider than 6 cm⁻¹."]}, "run_times": {"this_property": ["r²SCAN+rVV10 single point (12 atoms, 96 k-points): 30 s on 4 vCPUs (AMD EPYC).", "r²SCAN+rVV10 single point, 96 runs: from 10 s (12 atoms, 96 k-points) to 52 s (24 atoms, 48 k-points) on 16 vCPUs (AMD EPYC), summing to 44 min.", "r²SCAN DFPT permittivity and Born charges with their ground state (12 atoms, 80 k-points, further k-points of its own for the field's response): 1.7 min on 16 vCPUs (AMD EPYC).", "phonopy, phonon spectrum and thermal properties from given force constants (12 atoms): 5 s on 4 vCPUs (AMD EPYC).", "phonopy, phonon density of states from given force constants (12 atoms): 2 s on 4 vCPUs (AMD EPYC).", "phonopy, phonon dispersion from given force constants (12 atoms): 2 s on 4 vCPUs (AMD EPYC).", "Together these used 12 vCPU-hours."]}}